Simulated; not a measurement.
{"formula": "SrNbIr", "space_group": "P4/nmm", "property": "optical response and colour of a metal", "method": {"name": "r²SCAN", "program": "dft", "known_error": "In our tests on 21 metals, its reflectance near 633 nm missed the measured one by 4 percentage points in the median, but by 19 to 28 in copper, TiN and AuAl₂, and in an earlier test by 38 in VN."}, "notes": ["The spectrum is that of independent particles, without local fields or spin–orbit coupling. The free electrons' damping isn't calculated, but taken as 0.1 eV. The transitions between bands are smeared by 0.1 eV, and their lifetimes, which would smooth peaks and dips, are left out.", "A reflectance is a flat surface's at normal incidence, and the colour is that of its mirror reflection in daylight. They and ε are means over polarisations. The film is free-standing and has that mean ε, and the sunlight is AM1.5G. The sphere is far smaller than the wavelength, and a value for a range is a mean over photon energy. The dip is the lowest clear local minimum from 390 to 750 nm, and its place is only rough.", "The lowest plasmon is taken as the first energy at which ε₁ rises through zero with an ε₂ under 2, or under 5 if that zero is sharp. The strongest peak of energy loss can lie far higher. Over 8 eV ε₁ often grazes zero, so the plasmon can be many eV wide, and another zero could have counted. Its energy hasn't been tested against measurement."], "values": {"unscreened_plasma_energy_of_free_electrons_eV": 3.94, "least_unscreened_plasma_energy_over_polarisations_eV": 1.45, "polarisation_of_plasmon_and_onset": "across c", "lowest_plasmon_eV": 12.29, "interband_onset_eV": null, "reflectance_percent": {"450 nm": 36, "550 nm": 36, "633 nm": 42, "650 nm": 42}, "permittivity_at_633_nm": {"ε1": 5.4, "ε2": 13}, "dip_in_reflectance": {"wavelength_nm": 520, "reflectance_percent": 33}, "interband_ε2": {"0.5 eV": 23, "0.75 eV": 10, "1 eV": 9.3, "1.25 eV": 6.9, "1.5 eV": 9.2, "2 eV": 13, "3 eV": 12, "5 eV": 8.9}, "colour_CIELAB": {"L*": 67, "a*": 6, "b*": 0, "C*": 6}, "sunlight_absorbed_by_an_opaque_piece_percent": 56, "daylight_through_a_10_nm_film_percent": 39, "width_of_hyperbolic_range_eV": 0.0, "absorption_of_a_small_sphere_in_water_um2_per_um3": {"400 to 700 nm": 14, "700 to 1350 nm": 8.3}, "mean_interband_ε2_from_800_to_2500_nm": 10}, "structure": {"origin_choice": 2, "cell": {"a": 4.561, "c": 7.346}, "sites": [["Sr", "2c", 0.25, 0.25, 0.3548], ["Nb", "2a", 0.75, 0.25, 0], ["Ir", "2c", 0.25, 0.25, 0.8379]], "relaxed_in": "r²SCAN", "starting_structure": "a calculated one from the Alexandria database"}, "ground_state": {"method": "r²SCAN", "program": "dft", "energy_above_hull_meV_per_atom": 14, "magnetic_order": "none"}, "notes_on_the_results": {"notes": ["The free electrons' plasma energy is 3.94 eV (4.7 across c and 1.4 along c). The plasmon is given for light polarised across c, where the crystal conducts best. That polarisation's ε₁ first rises through zero at 1.34 eV, but with an ε₂ of 9.4 that is too damped to count as a plasmon. The lowest zero that is sharp, or has little loss, is the plasmon at 12.29 eV.", "Up to 8 eV, the mean ε₂ of the transitions between bands has local peaks of 13 at 1.9 eV, 12 at 3.0 eV and 16 at 4.2 eV. For light polarised across c, the ε₂ of the transitions between bands is already over 1 at 0.3 eV, the lowest energy that is looked at, so no onset is given. A clear window, in which it stays under 1 just above the plasmon, is looked for only where the plasmon lies under 5 eV.", "At 633 nm, by axis, ε is 1.9 + 9.4i across c and 12 + 20i along c. Depending on the polarisation, it reflects 38% across c and 49% along c, a contrast of 11 points.", "Between 0.5 and 5 eV, a small sphere of it in water absorbs with its most prominent peak at 3.29 eV, where its cross-section for each volume is 28 μm² per μm³ and ε is −0.40 + 6.6i for the polarisation that absorbs most. By 5 eV that cross-section has risen further, to 58. The sphere's plasmon needs ε₁ near −3.5 and a small ε₂.", "From 4.22 eV to 4.84 eV, ε₁ is negative for one polarisation and positive for another, and that is the widest of several such stretches. But to count as hyperbolic it has to be larger in size than ε₂ in both, and no such range is 0.05 eV wide. Within that stretch it comes nearest at 4.70 eV, where ε is −2.0 + 13i across c and 1.6 + 10i along c."]}, "run_times": {"this_property": ["r²SCAN single point with independent-particle optics (6 atoms, 384 k-points, 192-point k-mesh for the optics, 115 bands, k·p interpolation between the k-points): 62 s on 4 vCPUs (AMD EPYC)."]}}